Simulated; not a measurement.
{"formula": "CoTaTe3", "space_group": "P2_1/m", "property": "relaxed structure and formation energy", "method": {"name": "r²SCAN+rVV10", "program": "dft", "known_error": "On layered crystals in our tests, it missed measured formation enthalpies by 0.08 eV per atom and volumes by 1.9% on average. Its competing phases and elements may have used any of our builds. Put on one zero, their energies agreed within 0.13 meV per atom in nine of ten, but about one magnetic run in fifty ended in another state."}, "notes": ["A learned potential took the relaxation's first steps, and DFT finished it. No distortion of lower symmetry was looked for, except any that an order of spins or orbitals brings, so the crystal may be unstable against one.", "The values with spin–orbit coupling rest on a further run, with no atom moved and the spins started along c. All the others leave it out.", "The hull is built from a list of measured and predicted phases of these elements, in the same method. Most of those were relaxed by a learned potential and then loosely by DFT, which in a few left the potential's cell as it was.", "In our tests the cohesive energies of 22 transition metals missed by 0.4 eV per atom on average, and a compound carries its elements' errors in proportion.", "The states at the Fermi level are averaged over about 0.1 eV.", "A label such as Te1 counts that element's sites, in the structure's order.", "The formation energy is relative to ferromagnetic fcc Co (lower in r²SCAN+rVV10 than its usual form), bcc Ta and trigonal Te.", "Our list of phases has no other structure of this formula, so none was compared.", "r²SCAN+rVV10 can give a metal moments that are too large, or that the real one lacks, and can choose the wrong order."], "caution": "Some of these results are doubtful; see the notes after them.", "values": {"formation_energy_eV_per_atom": -0.297, "energy_above_hull_meV_per_atom": 44, "cohesive_energy_eV_per_atom": 4.47, "band_gap_eV": 0.0, "states_at_fermi_level_per_eV_per_atom": 0.35, "unenhanced_sommerfeld_coefficient_mJ_per_K2_per_mol_of_atoms": 0.83, "density_g_per_cm3": 8.0, "volume_Å3_per_atom": 25.85, "magnetic_order": "antiferromagnetic", "kind_of_order_is_decided_in_this_method": false, "net_moment_μB_per_formula_unit": 0.0, "formation_energy_with_spin_orbit_eV_per_atom": -0.294, "band_gap_with_spin_orbit_eV": 0.0, "states_at_fermi_level_with_spin_orbit_per_eV_per_atom": 0.35, "dimensions_of_bonding": 2, "is_polar": false, "nearest_neighbours_Å": {"Co–Te": 2.56, "Ta–Te": 2.73}, "neighbours": {"Co": "4 Te (3 at 2.56 and 1 at 2.58 Å), 2 Co at 2.65 Å and 2 Ta at 2.84 Å [CoTe₄ tetrahedron, angles 91 to 121°]", "Ta": "6 Te at 2.73 to 2.92 Å, 2 Co at 2.84 Å and 2 Ta at 3.63 Å [TaTe₆ octahedron, angles 79 to 109°]", "Te1": "3 Co (2 at 2.56 and 1 at 2.58 Å) and 1 Ta at 2.73 Å", "Te2": "1 Co at 2.56 Å and 2 Ta at 2.74 Å", "Te3": "3 Ta (2 at 2.84 and 1 at 2.92 Å)"}, "lowest_mixture_of_other_formulas": [{"formula": "CoTaTe2", "space_group": "P3m1", "share_of_atoms": 0.4, "formation_energy_eV_per_atom": -0.388, "structure_is_from": "Alexandria"}, {"formula": "CoTe2", "space_group": "Pnnm", "share_of_atoms": 0.3, "formation_energy_eV_per_atom": -0.192, "structure_is_from": "the Materials Project"}, {"formula": "TaTe2", "space_group": "C2/m", "share_of_atoms": 0.3, "formation_energy_eV_per_atom": -0.428, "structure_is_from": "the Materials Project"}], "energy_above_that_mixture_meV_per_atom": 44}, "structure": {"cell": {"a": 7.5, "b": 3.631, "c": 10.287, "beta": 112.66}, "sites": [["Co", "2e", 0.0198, 0.25, 0.4124], ["Ta", "2e", 0.9709, 0.25, 0.7971], ["Te", "2e", 0.2389, 0.25, 0.6771], ["Te", "2e", 0.3114, 0.25, 0.3419], ["Te", "2e", 0.785, 0.25, -0.0005]], "relaxed_in": "r²SCAN+rVV10", "before_relaxation": {"source": "a calculated one, made by putting other elements into a structure from the Materials Project or the Crystallography Open Database and relaxing it with the learned potential PET-OMat", "space_group": "P2_1/m", "cell": {"a": 7.833, "b": 3.588, "c": 10.32, "beta": 111.37}, "sites": [["Co", "2e", 0.0249, 0.25, 0.4062], ["Ta", "2e", 0.9693, 0.25, 0.8015], ["Te", "2e", 0.218, 0.25, 0.6644], ["Te", "2e", 0.3046, 0.25, 0.3369], ["Te", "2e", 0.7853, 0.25, 0.0021]]}}, "notes_on_the_results": {"notes": ["Through its 4 Te, Co shares edges with 2 Co and 2 Ta, and corners with 2 Co (Co–Te–Co 91°) and 1 Ta. Through its 6 Te, Ta shares edges with 2 Co and 4 Ta, and a corner with 1 Co.", "The strongest bonds, judged by their lengths, form layers, and the shortest contact between those is Te–Te at 3.84 Å.", "The CoTaTe₂ in the mixture lies 83 meV per atom below a measured form, which is in space group P2_1/c (COD 4345766).", "The magnetic order is undecided, since the lowest states are too close to rank with confidence."]}, "run_times": {"relaxation_and_ground_state": ["The learned potential PET-OMat, first guess at the structure, which DFT may not use (10 atoms): 10 s on 4 vCPUs (AMD EPYC).", "r²SCAN+rVV10 single point (10 atoms, 48 k-points, spin-polarised): 19 s on 4 vCPUs (AMD EPYC).", "r²SCAN+rVV10 single point, 20 runs (light settings): from 7 s (10 atoms, 168 k-points) to 2.0 min (40 atoms, 48 k-points, spin-polarised) on 16 vCPUs (AMD EPYC), summing to 9.5 min.", "r²SCAN+rVV10 relaxation, 5 runs (spin-polarised): from 43 s (20 atoms, 168 k-points, 2 steps) to 88 s (20 atoms, 168 k-points, 5 steps) on 16 vCPUs (AMD EPYC), summing to 4.6 min.", "r²SCAN+rVV10 single point with band energies (20 atoms, 168 k-points, bands at 159 k-points, spin-polarised): 2.2 min on 16 vCPUs (AMD EPYC).", "r²SCAN+rVV10 single point with density of states (20 atoms, 42 k-points, 336-point k-mesh for the density of states, spin-polarised): 47 s on 16 vCPUs (AMD EPYC).", "r²SCAN+rVV10+SOC single point with density of states (20 atoms, 42 k-points, 336-point k-mesh for the density of states): 2.5 min on 16 vCPUs (AMD EPYC).", "Together these used 5.2 vCPU-hours."]}}